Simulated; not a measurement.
{"formula": "YPt", "space_group": "Pnma", "property": "optical response and colour of a metal", "method": {"name": "r²SCAN", "program": "dft", "known_error": "In our tests on 21 metals, its reflectance near 633 nm missed the measured one by 4 percentage points in the median, but by 19 to 28 in copper, TiN and AuAl₂, and in an earlier test by 38 in VN."}, "notes": ["The spectrum is that of independent particles, without local fields or spin–orbit coupling. The free electrons' damping isn't calculated, but taken as 0.1 eV. The transitions between bands are smeared by 0.1 eV, and their lifetimes, which would smooth peaks and dips, are left out.", "A reflectance is a flat surface's at normal incidence, and the colour is that of its mirror reflection in daylight. They and ε are means over polarisations. The film is free-standing and has that mean ε, and the sunlight is AM1.5G. The sphere is far smaller than the wavelength, and a value for a range is a mean over photon energy. The dip is the lowest clear local minimum from 390 to 750 nm, and its place is only rough.", "The lowest plasmon is taken as the first energy at which ε₁ rises through zero with an ε₂ under 2, or under 5 if that zero is sharp. The strongest peak of energy loss can lie far higher. Over 8 eV ε₁ often grazes zero, so the plasmon can be many eV wide, and another zero could have counted. Its energy hasn't been tested against measurement."], "structure": {"cell": {"a": 7.08, "b": 4.489, "c": 5.554}, "sites": [["Y", "4c", 0.1823, 0.25, 0.1407], ["Pt", "4c", 0.0433, 0.25, 0.6536]], "relaxed_in": "r²SCAN", "starting_structure": "a calculated one from the Materials Project"}, "values": {"unscreened_plasma_energy_of_free_electrons_eV": 3.87, "least_unscreened_plasma_energy_over_polarisations_eV": 3.13, "polarisation_of_plasmon_and_onset": "along b", "lowest_plasmon_eV": 12.6, "interband_onset_eV": null, "reflectance_percent": {"450 nm": 48, "550 nm": 42, "633 nm": 42, "650 nm": 43}, "permittivity_at_633_nm": {"ε1": 2.2, "ε2": 12}, "dip_in_reflectance": {"wavelength_nm": 560, "reflectance_percent": 42}, "interband_ε2": {"0.5 eV": 38, "0.75 eV": 38, "1 eV": 38, "1.25 eV": 28, "1.5 eV": 15, "2 eV": 12, "3 eV": 15, "5 eV": 7.9}, "colour_CIELAB": {"L*": 71, "a*": 1, "b*": -6, "C*": 6}, "sunlight_absorbed_by_an_opaque_piece_percent": 45, "daylight_through_a_10_nm_film_percent": 33, "width_of_hyperbolic_range_eV": 0.0, "absorption_of_a_small_sphere_in_water_um2_per_um3": {"400 to 700 nm": 15, "700 to 1350 nm": 7.1}, "mean_interband_ε2_from_800_to_2500_nm": 32}, "ground_state": {"method": "r²SCAN", "program": "dft", "energy_above_hull_meV_per_atom": 0, "magnetic_order": "none"}, "notes_on_the_results": {"notes": ["The free electrons' plasma energy is 3.87 eV (4.1 along a, 4.3 along b and 3.1 along c). The plasmon is given for light polarised along b, where the crystal conducts best. That polarisation's ε₁ first rises through zero at 1.90 eV, but with an ε₂ of 11 that is too damped to count as a plasmon. The lowest zero that is sharp, or has little loss, is the plasmon at 12.60 eV.", "Up to 8 eV, the mean ε₂ of the transitions between bands has a local peak of 16 at 2.8 eV. For light polarised along b, the ε₂ of the transitions between bands is already over 1 at 0.3 eV, the lowest energy that is looked at, so no onset is given. A clear window, in which it stays under 1 just above the plasmon, is looked for only where the plasmon lies under 5 eV.", "At 633 nm, depending on the polarisation, it reflects 48% along a, 41% along b and 38% along c, a contrast of 10 points.", "Between 0.5 and 5 eV, a small sphere of it in water absorbs with its most prominent peak at 1.84 eV, where its cross-section for each volume is 15 μm² per μm³ and ε is 0.83 + 10i for the polarisation that absorbs most. By 5 eV that cross-section has risen further, to 63. The sphere's plasmon needs ε₁ near −3.5 and a small ε₂.", "From 2.37 eV to 3.06 eV, ε₁ is negative for one polarisation and positive for another, and that is the widest of several such stretches. But to count as hyperbolic it has to be larger in size than ε₂ in both, and no such range is 0.05 eV wide. Within that stretch it comes nearest at 2.52 eV, where ε is −1.9 + 15i along a, 7.2 + 15i along b and 8.7 + 16i along c."]}, "run_times": {"this_property": ["r²SCAN single point with independent-particle optics (8 atoms, 336 k-points, 91 empty bands): 28 min on 4 vCPUs (AMD EPYC)."]}}